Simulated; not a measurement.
{"formula": "Sr4InSi", "space_group": "C2/c", "property": "Bader charges", "method": {"name": "r²SCAN, with Bader's analysis of the density", "program": "our DFT code", "known_error": "In our tests on over 100 crystals, our DFT code's and VASP's mean charges of an element differed by 0.01 e in the median, and by about 0.3 e at most, in perchlorates, where our DFT code's match a calculation with all the electrons."}, "notes": ["A Bader charge is not an oxidation state: in a salt it's usually smaller, and in an alloy it also counts how the atoms share the space.", "Our own script averages the atoms' charges, and gives any maximum of the density on a bond between two like atoms of a non-metal or metalloid to those atoms.", "Electrons between the atoms, as in an electride, count as an atom's unless the density has a maximum there."], "caution": "The crystal's structure or ground state is in some doubt; see the notes after the results.", "structure": {"cell": {"a": 9.482, "b": 14.61, "c": 6.903, "beta": 105.87}, "sites": [["Sr", "8f", 0.1089, 0.1682, 0.0394], ["Sr", "8f", 0.2076, 0.429, 0.4072], ["In", "4e", 0, 0.6356, 0.25], ["Si", "4e", 0, 0.0011, 0.25]], "relaxed_in": "r²SCAN", "starting_structure": "a calculated one from the Alexandria database"}, "values": {"mean_charges_e": {"Sr": 1.21, "In": -2.74, "Si": -2.08}, "mean_basin_volumes_Å3": {"Sr": 26.3, "In": 80.9, "Si": 44.0}}, "ground_state": {"method": "r²SCAN", "program": "our DFT code", "energy_above_hull_meV_per_atom": 65, "magnetic_order": "ferromagnetic", "kind_of_order_is_decided_in_this_method": false}, "notes_on_the_results": {"notes": ["The remaining notes are on the crystal's structure and ground state.", "The magnetic order is undecided, since a rougher run with opposed spins, which are slight within the atomic spheres, ended near or below parallel spins and wasn't followed up. DFT often gives a metal weak moments that the real one lacks, so this one's may not be real."]}, "run_times": {"this_property": ["Our DFT code, r²SCAN single point with Bader charges (12 atoms, 216 k-points, spin-polarised): 54 s on 16 vCPUs (AMD EPYC)."]}}